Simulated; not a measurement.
{"formula": "LaAuSi", "space_group": "Immm", "property": "plasma frequency and Fermi velocity", "method": {"name": "r²SCAN", "program": "The DFT code and BoltzTraP2 26.3.1", "known_error": "In our tests on 28 metals, its plasma frequencies missed the measured ones by 13% in the median and were mostly too high, most of all in the magnets Fe and FeSn, at 1.7 and 2.6 times the measured."}, "notes": ["BoltzTraP2 interpolated the bands from 1718 irreducible k-points. The sums over the Fermi surface are at 300 K, without spin–orbit coupling. The plasma frequency is Drude's, unscreened. All electrons are taken to have one mean free path λ, which isn't calculated. Correlations that make electrons heavier are left out."], "caution": "The crystal's structure or ground state is in some doubt; see the notes after the results.", "structure": {"cell": {"a": 4.346, "b": 7.654, "c": 8.42}, "sites": [["La", "4i", 0, 0, 0.2623], ["Au", "4g", 0, 0.3154, 0], ["Si", "4h", 0, 0.3447, 0.5]], "relaxed_in": "r²SCAN", "starting_structure": "a calculated one from the Alexandria database"}, "values": {"plasma_frequency_eV": 2.41, "rms_fermi_velocity_1e5_m_per_s": 4.26, "resistivity_times_mean_free_path_1e-16_ohm_m2": 40.8, "lowest_plasma_frequency_eV": 2.36, "highest_plasma_frequency_eV": 2.48, "resistivity_times_mean_free_path_along_best_axis_1e-16_ohm_m2": 34.5, "resistivity_times_mean_free_path_along_worst_axis_1e-16_ohm_m2": 45.6}, "ground_state": {"method": "r²SCAN", "program": "dft", "energy_above_hull_meV_per_atom": 14, "magnetic_order": "none"}, "notes_on_the_results": {"notes": ["The plasma frequency is 2.48 eV along a, 2.37 along b and 2.36 along c, with a root mean square of 2.41. On their own k-mesh, these sums have 0.28 states per eV and atom at the Fermi level.", "The resistivity times λ is 34.5 × 10⁻¹⁶ Ω m² along c, 44.2 along b and 45.6 along a, with a harmonic mean of 40.8.", "The remaining notes are on the crystal's structure and ground state.", "The crystal lies 14 meV per atom above another structure of this formula, one built by analogy with a form of YAuSi, in space group P6_3/mmc."]}, "run_times": {"this_property": ["r²SCAN single point with band energies (6 atoms, 375 k-points, bands at 98 k-points): 32 s on 4 vCPUs (Intel Xeon).", "r²SCAN single point with band energies, 6 runs (6 atoms, 375 k-points): from 12 s (bands at 265 k-points) to 39 s (bands at 320 k-points) on 16 vCPUs (Intel Xeon), summing to 1.9 min.", "BoltzTraP2, band interpolation and Boltzmann transport, 4 runs (6 atoms, 5 bands): from 3 s (98 irreducible k-points) to 19 s (1,718 irreducible k-points) on 4 vCPUs (AMD EPYC), summing to 32 s.", "Together these used 35 vCPU-minutes."]}}